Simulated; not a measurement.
{"formula": "La6RhIr2Au", "space_group": "R3", "property": "Bader charges", "method": {"name": "r²SCAN, with Bader's analysis of the density", "program": "our DFT code", "known_error": "In our tests on over 100 crystals, our DFT code's and VASP's mean charges of an element differed by 0.01 e in the median, and by about 0.3 e at most, in perchlorates, where our DFT code's match a calculation with all the electrons."}, "notes": ["A Bader charge is not an oxidation state: in a salt it's usually smaller, and in an alloy it also counts how the atoms share the space.", "Our own script averages the atoms' charges, and gives any maximum of the density on a bond between two like atoms of a non-metal or metalloid to those atoms.", "Electrons between the atoms, as in an electride, count as an atom's unless the density has a maximum there.", "The values leave out spin–orbit coupling."], "structure": {"cell": {"a": 7.345, "c": 20.221}, "sites": [["La", "9b", -0.0018, 0.3406, 0], ["La", "9b", 0.041, 0.6954, 0.8289], ["Rh", "3a", 0, 0, 0.0722], ["Ir", "3a", 0, 0, 0.2554], ["Ir", "3a", 0, 0, 0.75], ["Au", "3a", 0, 0, 0.568]], "relaxed_in": "r²SCAN", "starting_structure": "a calculated one from the Alexandria database"}, "values": {"mean_charges_e": {"La": 1.27, "Rh": -1.88, "Ir": -2.06, "Au": -1.64}, "mean_basin_volumes_Å3": {"La": 28.1, "Rh": 34.6, "Ir": 36.4, "Au": 38.9}}, "ground_state": {"method": "r²SCAN", "program": "our DFT code", "energy_above_hull_meV_per_atom": 60, "magnetic_order": "none"}, "run_times": {"this_property": ["Our DFT code, r²SCAN single point with Bader charges (10 atoms, 324 k-points): 24 s on 16 vCPUs (AMD EPYC)."]}}